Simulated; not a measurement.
{"formula": "LaTiAs2", "space_group": "R-3m", "property": "plasma frequency and Fermi velocity", "method": {"name": "r²SCAN", "program": "The DFT code and BoltzTraP2 26.3.1", "known_error": "In our tests on 28 metals, its plasma frequencies missed the measured ones by 13% in the median and were mostly too high, most of all in the magnets Fe and FeSn, at 1.7 and 2.6 times the measured."}, "notes": ["BoltzTraP2 interpolated the bands from 338 irreducible k-points. The sums over the Fermi surface are at 300 K, without spin–orbit coupling. The plasma frequency is Drude's, unscreened. All electrons are taken to have one mean free path λ, which isn't calculated. Correlations that make electrons heavier are left out.", "These are the figures of the magnetic order that is given, and can change much with that order."], "caution": "The crystal's structure or ground state is in some doubt; see the notes after the results.", "values": {"plasma_frequency_eV": 2.43, "rms_fermi_velocity_1e5_m_per_s": 3.46, "resistivity_times_mean_free_path_1e-16_ohm_m2": 30.3, "lowest_plasma_frequency_eV": 2.38, "highest_plasma_frequency_eV": 2.46, "resistivity_times_mean_free_path_along_best_axis_1e-16_ohm_m2": 29.3, "resistivity_times_mean_free_path_along_worst_axis_1e-16_ohm_m2": 32.6}, "structure": {"cell": {"a": 3.991, "c": 19.745}, "sites": [["La", "3a", 0, 0, 0], ["Ti", "3b", 0, 0, 0.5], ["As", "6c", 0, 0, 0.2353]], "relaxed_in": "r²SCAN", "starting_structure": "a calculated one from the Alexandria database"}, "ground_state": {"method": "r²SCAN", "program": "dft", "energy_above_hull_meV_per_atom": 125, "magnetic_order": "antiferromagnetic", "kind_of_order_is_decided_in_this_method": false}, "notes_on_the_results": {"notes": ["The plasma frequency is 2.46 eV in the ab plane and 2.38 along c, with a root mean square of 2.43. On their own k-mesh, these sums have 0.43 states per eV and atom at the Fermi level.", "The resistivity times λ is 29.3 × 10⁻¹⁶ Ω m² in the ab plane and 32.6 along c, with a harmonic mean of 30.3.", "The remaining notes are on the crystal's structure and ground state.", "The magnetic order is undecided, since the lowest states are too close to rank with confidence. DFT often gives a metal weak moments that the real one lacks, so this one's may not be real."]}, "run_times": {"this_property": ["r²SCAN single point with band energies, 5 runs (8 atoms, 1,352 k-points, spin-polarised): from 22 s (bands at 49 k-points) to 60 s (bands at 338 k-points) on 16 vCPUs, summing to 3.0 min.", "BoltzTraP2, band interpolation and Boltzmann transport, 3 runs (8 atoms, 16 bands): from 3 s (49 irreducible k-points) to 4 s (338 irreducible k-points) on 4 vCPUs (Intel Xeon), summing to 10 s.", "Together these used 49 vCPU-minutes."]}}